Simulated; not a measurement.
{"formula": "Zr2Pd2GaSb", "space_group": "I-42d", "property": "band gap", "method": {"name": "HSE06, without phonons or spin–orbit coupling, but for the values that name the coupling", "program": "dft", "known_error": "In our tests on nine compounds of Pd, Pt or Ir without moments, none an oxide, fluoride or chloride, HSE06 missed the measured gap by 0.3 eV on average, either way."}, "notes": ["The change that spin–orbit coupling makes to the gap is from HSE06 made self-consistent with it."], "structure": {"cell": {"a": 6.266, "c": 12.507}, "sites": [["Zr", "8c", 0, 0, 0.2441], ["Pd", "8d", 0.246, 0.25, 0.125], ["Ga", "4a", 0, 0, 0], ["Sb", "4b", 0, 0, 0.5]], "relaxed_in": "r²SCAN", "starting_structure": "a calculated one from the Open Quantum Materials Database"}, "values": {"band_gap_eV": 0.76, "gap_type": "direct", "valence_top_at": "Γ", "conduction_bottom_at": "Γ", "least_direct_gap_eV": 0.76, "band_gap_with_spin_orbit_eV": 0.73, "least_direct_gap_with_spin_orbit_eV": 0.73}, "ground_state": {"method": "r²SCAN", "program": "dft", "energy_above_hull_meV_per_atom": 0, "band_gap_eV": 0.65, "band_gap_with_spin_orbit_eV": 0.62, "magnetic_order": "none"}, "run_times": {"this_property": ["HSE06 single point with band energies (12 atoms, 75 k-points, bands at 6 k-points): 78 s on 16 vCPUs (AMD EPYC).", "HSE06 single point (12 atoms, 16 k-points): 16 s on 16 vCPUs (AMD EPYC).", "HSE06+SOC single point (12 atoms, 16 k-points): 78 s on 16 vCPUs (AMD EPYC).", "Together these used 46 vCPU-minutes."]}}